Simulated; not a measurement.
{"formula": "UAs2", "space_group": "P4/nmm", "property": "surface energy and work function", "of": {"face": "(1 0 1)", "termination": "As, with As at 0.48 Å and U at 1.27 Å beneath it as cut"}, "method": {"name": "r²SCAN on a slab", "program": "dft", "known_error": "In our r²SCAN tests on four faces of Fe and Ni, work functions were 0.25 to 1.0 eV too low, and Fe's mean surface energy matched measurement; other magnets' are untested."}, "notes": ["The slab was started in the crystal's magnetic order, and no other was tried at the face.", "Its f electrons can settle in other orbitals than the crystal's, which isn't checked directly. In our tests that moved a metal's surface energy by about 0.1 J/m², and made an oxide's far too high.", "The surface stress is rough: in our test on one face of a metal, it went from 0.8 to 1.9 N/m with the mesh and the thickness.", "The moments are sizes, for each element's outermost atoms, however deep those lie. Each is within a sphere whose radius is about 0.4 of its atom's shortest bond, so a change in that bond at the face changes the value by that alone.", "The cut breaks 16.2 U–As (2.89 to 3.03 Å) and 5.4 As–As (2.76 to 2.88 Å) bonds per nm², for the two new faces together.", "The slab is bare and stoichiometric. A learned potential (PET-OMat) chose its cut and starting positions, from which r²SCAN relaxed it. A reconstruction may have been missed, and no other thickness was tried.", "The values leave out spin–orbit coupling.", "The remaining notes are on the crystal's structure and ground state.", "A partly filled 5f shell has several states in r²SCAN, and a calculation can end in one that is up to 0.1 eV per atom above the lowest, with another gap and another ranking of the magnetic orders. In our tests, r²SCAN's volumes for metals with moments on uranium ran from 4% too small to 7% too large.", "DFT can miss strong correlation in the 5f bands of uranium, so the real states at the Fermi level may be quite different.", "r²SCAN can give a metal moments that are too large, or that the real one lacks, and can choose the wrong order."], "caution": "Some of these results are doubtful; see the notes after them.", "values": {"surface_energy_J_per_m2": 1.08, "work_function_eV": 4.93, "tensile_surface_stress_averaged_over_directions_N_per_m": 0.8, "outer_atoms_move_out_from_slab_middle_A": {"As": -0.02}, "moment_within_spheres_of_topmost_atoms_μB": {"U": 2.14}, "their_moment_within_spheres_in_the_crystal_μB": {"U": 1.91}}, "structure": {"origin_choice": 2, "cell": {"a": 3.987, "c": 8.269}, "sites": [["U", "2c", 0.25, 0.25, 0.2823], ["As", "2a", 0.75, 0.25, 0], ["As", "2c", 0.25, 0.25, 0.6387]], "relaxed_in": "r²SCAN", "starting_structure": "a measured one from the Crystallography Open Database", "slab": {"atoms": 36, "thickness_A": 10.7, "surface_cell": {"a": 8.08, "b": 9.16, "gamma": 89.8}}}, "ground_state": {"method": "r²SCAN", "program": "dft", "energy_above_hull_meV_per_atom": 0, "magnetic_order": "antiferromagnetic"}, "notes_on_the_results": {"notes": ["Those differ slightly, which adds to the error of any difference between the runs, and can by itself fail a check.", "The remaining notes are on the crystal's structure and ground state.", "The ground state's moments on uranium are the spins alone, without the orbital moments that spin–orbit coupling brings. The real moments on uranium, and their order, may be quite different, and in many such metals they vanish.", "In its magnetic order, a distortion strains the crystal by up to 1.4% and shifts atoms by up to 0.05 Å, which is averaged out in the structure that is given."]}, "run_times": {"this_property": ["The learned potential PET-OMat, first guess at the structure, which DFT may not use (12 atoms): 10 s on 4 vCPUs (AMD EPYC).", "The learned potential PET-OMat, screening and relaxations of candidate slabs, 3 runs (at most 96 atoms): from 28 s (1 face) to 98 s (12 faces) on 16 vCPUs (AMD EPYC), summing to 2.7 min.", "r²SCAN relaxation in a fixed cell, 3 runs (spin-polarised, cell with vacuum): from 58 s (24 atoms, 50 k-points, 5 steps) to 3.9 min (36 atoms, 20 k-points, 11 steps) on 16 vCPUs (AMD EPYC), summing to 6.8 min.", "r²SCAN single point, 6 runs (spin-polarised): from 65 s (12 atoms, 784 k-points) to 3.2 min (36 atoms, 42 k-points, cell with vacuum) on 16 vCPUs (AMD EPYC), summing to 12 min.", "r²SCAN relaxation in a fixed cell (24 atoms, 50 k-points, spin-polarised, cell with vacuum, 6 steps): 26 min on 16 vCPUs (AMD EPYC).", "r²SCAN single point (24 atoms, 98 k-points, spin-polarised, cell with vacuum): 16 min on 16 vCPUs (AMD EPYC).", "Together these used 17 vCPU-hours.", "These runs were for 4 cuts of its faces together."]}}